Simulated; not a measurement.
{"formula": "La2InSn9", "space_group": "P4/mmm", "property": "relaxed structure and formation energy", "method": {"name": "r²SCAN", "program": "dft", "known_error": "On alloys and other crystals with few anions or none in our tests, it missed measured formation enthalpies by 0.05 eV per atom and volumes by 1.5% on average. Its competing phases and elements may have used any of our builds. Put on one zero, their energies agreed within 0.13 meV per atom in nine of ten, but about one magnetic run in fifty ended in another state."}, "notes": ["A learned potential took the relaxation's first steps, and DFT finished it. No distortion of lower symmetry was looked for, except any that an order of spins or orbitals brings, so the crystal may be unstable against one.", "The values with spin–orbit coupling rest on a further run, with no atom moved. All the others leave it out.", "The hull is built from a list of measured and predicted phases of these elements, in the same method. Most of those were relaxed by a learned potential and then loosely by DFT, which in a few left the potential's cell as it was.", "The states at the Fermi level are averaged over about 0.1 eV.", "A label such as Sn1 counts that element's sites, in the structure's order.", "The formation energy is relative to double hcp La, tetragonal In and grey Sn.", "Our list of phases has no other structure of this formula, so none was compared.", "r²SCAN puts grey tin, the reference for Sn, about 0.1 eV per atom too far below white tin, the metal (against the real difference in Mehl et al., arXiv:2010.07168). So a metal's formation energy can be about 0.1 eV too high for each Sn atom, as our fit to measured intermetallics also finds, with a wide scatter. That changes its energy above the hull only where elemental Sn is a competing phase."], "values": {"formation_energy_eV_per_atom": -0.297, "energy_above_hull_meV_per_atom": 92, "cohesive_energy_eV_per_atom": 3.6, "band_gap_eV": 0.0, "states_at_fermi_level_per_eV_per_atom": 0.44, "unenhanced_sommerfeld_coefficient_mJ_per_K2_per_mol_of_atoms": 1.03, "density_g_per_cm3": 7.34, "volume_Å3_per_atom": 27.54, "magnetic_order": "none", "formation_energy_with_spin_orbit_eV_per_atom": -0.295, "band_gap_with_spin_orbit_eV": 0.0, "states_at_fermi_level_with_spin_orbit_per_eV_per_atom": 0.44, "dimensions_of_bonding": 3, "is_polar": false, "nearest_neighbours_Å": {"In–Sn": 3.35, "La–Sn": 3.35, "Sn–Sn": 3.35}, "neighbours": {"La": "12 Sn (4 at 3.35, 4 at 3.37 and 4 at 3.50 Å) [cuboctahedron]", "In": "12 Sn (8 at 3.35 and 4 at 3.37 Å) [cuboctahedron]", "Sn1": "8 Sn at 3.35 Å and 4 In at 3.37 Å [cuboctahedron]", "Sn2": "4 La at 3.35 Å and 8 Sn (4 at 3.37 and 4 at 3.43 Å) [cuboctahedron]", "Sn3": "4 La at 3.37 Å and 8 Sn (4 at 3.41 and 4 at 3.43 Å) [cuboctahedron]", "Sn4": "2 In at 3.35 Å, 8 Sn (2 at 3.35, 4 at 3.37 and 2 at 3.41 Å) and 2 La at 3.50 Å [cuboctahedron]"}, "lowest_mixture_of_other_formulas": [{"formula": "La2InSn5", "space_group": "Pbam", "share_of_atoms": 0.667, "formation_energy_eV_per_atom": -0.582, "structure_is_by_analogy": true}, {"formula": "Sn", "share_of_atoms": 0.333}], "energy_above_that_mixture_meV_per_atom": 92}, "structure": {"cell": {"a": 4.763, "c": 14.566}, "sites": [["La", "2g", 0, 0, 0.3387], ["In", "1a", 0, 0, 0], ["Sn", "1c", 0.5, 0.5, 0], ["Sn", "2e", 0, 0.5, 0.5], ["Sn", "2h", 0.5, 0.5, 0.3302], ["Sn", "4i", 0, 0.5, 0.1622]], "relaxed_in": "r²SCAN", "before_relaxation": {"source": "a calculated one from the Alexandria database", "space_group": "P4/mmm", "cell": {"a": 4.786, "c": 14.557}, "sites": [["La", "2g", 0, 0, 0.3395], ["In", "1a", 0, 0, 0], ["Sn", "1c", 0.5, 0.5, 0], ["Sn", "2e", 0, 0.5, 0.5], ["Sn", "2h", 0.5, 0.5, 0.3313], ["Sn", "4i", 0, 0.5, 0.1633]]}}, "notes_on_the_results": {"notes": ["The relaxed crystal is itself among the listed phases, one from Alexandria.", "No moments survive from a start with parallel spins."]}, "run_times": {"relaxation_and_ground_state": ["The learned potential PET-MAD, first guess at the structure, which DFT may not use (12 atoms): 10 s on 4 vCPUs (AMD EPYC).", "r²SCAN single point, 3 runs (12 atoms): from 9 s (128 k-points, light settings) to 14 s (128 k-points, spin-polarised, light settings) on 4 vCPUs (AMD EPYC), summing to 35 s.", "r²SCAN relaxation, 2 runs (12 atoms): 9 s (128 k-points, 5 steps) and 16 s (288 k-points, 4 steps) on 16 vCPUs.", "r²SCAN single point with band energies (12 atoms, 128 k-points, bands at 85 k-points): 25 s on 16 vCPUs (Intel Xeon).", "r²SCAN single point with density of states (12 atoms, 72 k-points, 576-point k-mesh for the density of states): 6 s on 16 vCPUs (AMD EPYC).", "r²SCAN+SOC single point with density of states (12 atoms, 72 k-points, 576-point k-mesh for the density of states): 22 s on 16 vCPUs (AMD EPYC).", "Together these used 24 vCPU-minutes."]}}